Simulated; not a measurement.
{"material": "amorphous Ge₀.₆Mg₀.₄O₁.₃₇N₀.₁₅ on GaN", "family": "amorphous insulators on GaN and silicon carbide", "design": {"channel": "GaN", "host": "Ge", "guest": "Mg", "share": 0.4, "nitrogen": 0.1}, "what": "one periodic stack of amorphous Ge₀.₆Mg₀.₄O₁.₃₇N₀.₁₅ and GaN(0001), with two interfaces", "formula": "Ga120Mg20Ge30H18N128O77", "method": "Quenched from the melt with the learned potential PET-MAD, and partly relaxed in r²SCAN with the channel's inner planes held. The barriers use this stack's line-up, HSE06 edges for the channel, and dielectric-dependent PBE0 edges for the vibrating glass. The channel is two mirrored halves, whose backs are capped with hydrogen and face each other across a gap.", "check_against_measurements": {"summary": "Barriers for holes were compared with 18 photoemission values from three groups, mostly of simple oxides on GaN. A change of insulator within one group's values was 0.63 eV off, against 1.03 eV for predicting no change, but among the metal oxides alone it was hardly better than predicting no change. Barriers for electrons failed the same check (1.6 eV off, no better than no change), and oxynitrides, the interface's own dipole and the other properties are unchecked.", "properties": {"barrier for holes": {"bar": "missed, with an error in a change of 0.63 eV, where 0.5 was allowed and predicting no change gives 1.03", "least_change_taken_as_resolved": "0.65 eV"}}, "failed": {"barrier for electrons": "an error in a change of 1.63 eV, against a bar of 0.50 and 1.60 for predicting no change"}}, "known_limit": "Against 12 measured cases on GaN and SiC, ten of this method's conduction edges were within about 0.8 eV, as often high as low. MgO's was about 3 eV too low, and that of an oxide of Al and Ti 1.5 eV too high. So a change in the barrier for electrons between insulators was no better than predicting none.", "caveats": ["By our own rule, a cell is partly crystallised if its cations' strongest Bragg peak is over half a perfect crystal's. Glassy ones have 0.15 to 0.4 of it, and some lie between.", "The hybrid's gaps of these glasses can miss those of real films by about 2 eV either way. Silica's is 9.9 eV against a measured 8.9 (Afanas'ev and Stesmans, 2000), and MgO's barriers on GaN are 2.3 eV for holes and 0.1 for electrons, against a measured 1.2 and 2.8 (Supardan and colleagues, 2019)."], "quench_ps": 13.8, "partly_crystallised": false, "strongest_bragg_peak_of_the_cations": 0.192, "barriers_ev": {"electrons": 1.161, "holes": 1.186}, "r2scan_gap_at_one_k_point_ev": 1.374, "largest_force_left_ev_angstrom": 0.305, "structure_from_learned_potential": {"lattice_angstrom": [[9.567, 5.524, 0.0], [-9.567, 5.524, 0.0], [0.0, 0.0, 47.304]], "sites_fractional": [["Ga", 0.0016, 0.4972, 0.5944], ["Ga", 0.1654, 0.8346, 0.5909], ["Ga", 0.0001, 0.0007, 0.5941], ["Ga", 0.1683, 0.334, 0.5928], ["Ga", 0.3312, 0.6693, 0.5934], ["Ga", 0.3367, 0.1693, 0.591], ["Ga", 0.502, 0.5023, 0.592], ["Ga", 0.6649, 0.8337, 0.591], ["Ga", 0.5023, 0.0054, 0.5919], ["Ga", 0.6687, 0.3335, 0.5927], ["Ga", 0.8335, 0.6698, 0.5944], ["Ga", 0.8308, 0.1617, 0.5957], ["N", 0.1628, 0.665, 0.5794], ["N", 0.3337, 0.0009, 0.5788], ["N", 0.1666, 0.166, 0.5795], ["N", 0.3348, 0.5045, 0.5796], ["N", 0.4975, 0.8353, 0.5796], ["N", 0.5049, 0.3372, 0.5783], ["N", 0.6682, 0.6672, 0.5794], ["N", 0.8342, 0.9993, 0.5797], ["N", 0.6694, 0.1685, 0.579], ["N", 0.8368, 0.5034, 0.5814], ["N", 0.9975, 0.8332, 0.5792], ["N", 0.9988, 0.3303, 0.5807], ["Ga", 0.1657, 0.6657, 0.5382], ["Ga", 0.3337, 0.0002, 0.5377], ["Ga", 0.1661, 0.1662, 0.5383], ["Ga", 0.3335, 0.5007, 0.5383], ["Ga", 0.4992, 0.8334, 0.5382], ["Ga", 0.5013, 0.3341, 0.5377], ["Ga", 0.6673, 0.6665, 0.5381], ["Ga", 0.8342, 0.0009, 0.5386], ["Ga", 0.6677, 0.1671, 0.5383], ["Ga", 0.8342, 0.5008, 0.5391], ["Ga", 0.999, 0.8334, 0.5382], ["Ga", 0.9992, 0.3324, 0.539], ["N", 0.0, 0.5, 0.5247], ["N", 0.1667, 0.8333, 0.5247], ["N", 0.0, 0.0, 0.5247], ["N", 0.1667, 0.3333, 0.5247], ["N", 0.3333, 0.6667, 0.5247], ["N", 0.3333, 0.1667, 0.5247], ["N", 0.5, 0.5, 0.5247], ["N", 0.6667, 0.8333, 0.5247], ["N", 0.5, 0.0, 0.5247], ["N", 0.6667, 0.3333, 0.5247], ["N", 0.8333, 0.6667, 0.5247], ["N", 0.8333, 0.1667, 0.5247], ["Ga", 0.0, 0.5, 0.4833], ["Ga", 0.1667, 0.8333, 0.4833], ["Ga", 0.0, 0.0, 0.4833], ["Ga", 0.1667, 0.3333, 0.4833], ["Ga", 0.3333, 0.6667, 0.4833], ["Ga", 0.3333, 0.1667, 0.4833], ["Ga", 0.5, 0.5, 0.4833], ["Ga", 0.6667, 0.8333, 0.4833], ["Ga", 0.5, 0.0, 0.4833], ["Ga", 0.6667, 0.3333, 0.4833], ["Ga", 0.8333, 0.6667, 0.4833], ["Ga", 0.8333, 0.1667, 0.4833], ["N", 0.1667, 0.6667, 0.4698], ["N", 0.3333, 1.0, 0.4698], ["N", 0.1667, 0.1667, 0.4698], ["N", 0.3333, 0.5, 0.4698], ["N", 0.5, 0.8333, 0.4698], ["N", 0.5, 0.3333, 0.4698], ["N", 0.6667, 0.6667, 0.4698], ["N", 0.8333, 1.0, 0.4698], ["N", 0.6667, 0.1667, 0.4698], ["N", 0.8333, 0.5, 0.4698], ["N", 0.0, 0.8333, 0.4698], ["N", 1.0, 0.3333, 0.4698], ["Ga", 0.1667, 0.6667, 0.4284], ["Ga", 0.3333, 1.0, 0.4284], ["Ga", 0.1667, 0.1667, 0.4284], ["Ga", 0.3333, 0.5, 0.4284], ["Ga", 0.5, 0.8333, 0.4284], ["Ga", 0.5, 0.3333, 0.4284], ["Ga", 0.6667, 0.6667, 0.4284], ["Ga", 0.8333, 1.0, 0.4284], ["Ga", 0.6667, 0.1667, 0.4284], ["Ga", 0.8333, 0.5, 0.4284], ["Ga", 0.0, 0.8333, 0.4284], ["Ga", 1.0, 0.3333, 0.4284], ["N", 0.0, 0.5, 0.4149], ["N", 0.1667, 0.8333, 0.4149], ["N", 0.0, 0.0, 0.4149], ["N", 0.1667, 0.3333, 0.4149], ["N", 0.3333, 0.6667, 0.4149], ["N", 0.3333, 0.1667, 0.4149], ["N", 0.5, 0.5, 0.4149], ["N", 0.6667, 0.8333, 0.4149], ["N", 0.5, 0.0, 0.4149], ["N", 0.6667, 0.3333, 0.4149], ["N", 0.8333, 0.6667, 0.4149], ["N", 0.8333, 0.1667, 0.4149], ["Ga", 0.0, 0.5, 0.3735], ["Ga", 0.1667, 0.8333, 0.3735], ["Ga", 0.0, 0.0, 0.3735], ["Ga", 0.1667, 0.3333, 0.3735], ["Ga", 0.3333, 0.6667, 0.3735], ["Ga", 0.3333, 0.1667, 0.3735], ["Ga", 0.5, 0.5, 0.3735], ["Ga", 0.6667, 0.8333, 0.3735], ["Ga", 0.5, 0.0, 0.3735], ["Ga", 0.6667, 0.3333, 0.3735], ["Ga", 0.8333, 0.6667, 0.3735], ["Ga", 0.8333, 0.1667, 0.3735], ["N", 0.1667, 0.6667, 0.36], ["N", 0.3333, 1.0, 0.36], ["N", 0.1667, 0.1667, 0.36], ["N", 0.3333, 0.5, 0.36], ["N", 0.5, 0.8333, 0.36], ["N", 0.5, 0.3333, 0.36], ["N", 0.6667, 0.6667, 0.36], ["N", 0.8333, 1.0, 0.36], ["N", 0.6667, 0.1667, 0.36], ["N", 0.8333, 0.5, 0.36], ["N", 0.0, 0.8333, 0.36], ["N", 1.0, 0.3333, 0.36], ["H", 0.3333, 1.0, 0.3384], ["H", 0.1667, 0.1667, 0.3384], ["H", 0.3333, 0.5, 0.3384], ["H", 0.5, 0.8333, 0.3384], ["H", 0.6667, 0.6667, 0.3384], ["H", 0.6667, 0.1667, 0.3384], ["H", 0.8333, 0.5, 0.3384], ["H", 0.0, 0.8333, 0.3384], ["H", 1.0, 0.3333, 0.3384], ["Ga", 0.0014, 0.4958, 0.0007], ["Ga", 0.1698, 0.834, 0.9999], ["Ga", 0.9989, 0.0, 0.0017], ["Ga", 0.1663, 0.3242, 0.9981], ["Ga", 0.3315, 0.6646, 0.0004], ["Ga", 0.3312, 0.1655, 0.0007], ["Ga", 0.4995, 0.4987, 0.0062], ["Ga", 0.6583, 0.8341, 0.0], ["Ga", 0.4979, 0.0033, 0.9984], ["Ga", 0.6768, 0.3361, 0.9978], ["Ga", 0.8382, 0.6644, 0.0014], ["Ga", 0.8345, 0.162, 0.9994], ["N", 0.1659, 0.6651, 0.0134], ["N", 0.3337, 0.0016, 0.0141], ["N", 0.1676, 0.1654, 0.0148], ["N", 0.3309, 0.4954, 0.0136], ["N", 0.4929, 0.8345, 0.0139], ["N", 0.505, 0.3329, 0.0118], ["N", 0.6675, 0.6677, 0.0123], ["N", 0.8283, 0.9938, 0.0141], ["N", 0.6678, 0.1666, 0.0124], ["N", 0.8354, 0.497, 0.0148], ["N", 0.0023, 0.8342, 0.0137], ["N", 0.0027, 0.3286, 0.013], ["Ga", 0.1663, 0.6667, 0.0548], ["Ga", 0.3337, 0.9997, 0.0549], ["Ga", 0.1669, 0.1671, 0.0553], ["Ga", 0.331, 0.499, 0.0554], ["Ga", 0.4988, 0.8342, 0.0548], ["Ga", 0.5012, 0.3314, 0.0551], ["Ga", 0.6685, 0.6688, 0.0553], ["Ga", 0.8327, 0.9997, 0.055], ["Ga", 0.6668, 0.1664, 0.054], ["Ga", 0.8335, 0.4988, 0.0553], ["Ga", 0.0013, 0.8341, 0.055], ["Ga", 0.0003, 0.3323, 0.0544], ["N", 0.0, 0.5, 0.0684], ["N", 0.1667, 0.8333, 0.0684], ["N", 0.0, 0.0, 0.0684], ["N", 0.1667, 0.3333, 0.0684], ["N", 0.3333, 0.6667, 0.0684], ["N", 0.3333, 0.1667, 0.0684], ["N", 0.5, 0.5, 0.0684], ["N", 0.6667, 0.8333, 0.0684], ["N", 0.5, 0.0, 0.0684], ["N", 0.6667, 0.3333, 0.0684], ["N", 0.8333, 0.6667, 0.0684], ["N", 0.8333, 0.1667, 0.0684], ["Ga", 0.0, 0.5, 0.1098], ["Ga", 0.1667, 0.8333, 0.1098], ["Ga", 0.0, 0.0, 0.1098], ["Ga", 0.1667, 0.3333, 0.1098], ["Ga", 0.3333, 0.6667, 0.1098], ["Ga", 0.3333, 0.1667, 0.1098], ["Ga", 0.5, 0.5, 0.1098], ["Ga", 0.6667, 0.8333, 0.1098], ["Ga", 0.5, 0.0, 0.1098], ["Ga", 0.6667, 0.3333, 0.1098], ["Ga", 0.8333, 0.6667, 0.1098], ["Ga", 0.8333, 0.1667, 0.1098], ["N", 0.1667, 0.6667, 0.1233], ["N", 0.3333, 1.0, 0.1233], ["N", 0.1667, 0.1667, 0.1233], ["N", 0.3333, 0.5, 0.1233], ["N", 0.5, 0.8333, 0.1233], ["N", 0.5, 0.3333, 0.1233], ["N", 0.6667, 0.6667, 0.1233], ["N", 0.8333, 1.0, 0.1233], ["N", 0.6667, 0.1667, 0.1233], ["N", 0.8333, 0.5, 0.1233], ["N", 0.0, 0.8333, 0.1233], ["N", 1.0, 0.3333, 0.1233], ["Ga", 0.1667, 0.6667, 0.1647], ["Ga", 0.3333, 1.0, 0.1647], ["Ga", 0.1667, 0.1667, 0.1647], ["Ga", 0.3333, 0.5, 0.1647], ["Ga", 0.5, 0.8333, 0.1647], ["Ga", 0.5, 0.3333, 0.1647], ["Ga", 0.6667, 0.6667, 0.1647], ["Ga", 0.8333, 1.0, 0.1647], ["Ga", 0.6667, 0.1667, 0.1647], ["Ga", 0.8333, 0.5, 0.1647], ["Ga", 0.0, 0.8333, 0.1647], ["Ga", 1.0, 0.3333, 0.1647], ["N", 0.0, 0.5, 0.1782], ["N", 0.1667, 0.8333, 0.1782], ["N", 0.0, 0.0, 0.1782], ["N", 0.1667, 0.3333, 0.1782], ["N", 0.3333, 0.6667, 0.1782], ["N", 0.3333, 0.1667, 0.1782], ["N", 0.5, 0.5, 0.1782], ["N", 0.6667, 0.8333, 0.1782], ["N", 0.5, 0.0, 0.1782], ["N", 0.6667, 0.3333, 0.1782], ["N", 0.8333, 0.6667, 0.1782], ["N", 0.8333, 0.1667, 0.1782], ["Ga", 0.0, 0.5, 0.2196], ["Ga", 0.1667, 0.8333, 0.2196], ["Ga", 0.0, 0.0, 0.2196], ["Ga", 0.1667, 0.3333, 0.2196], ["Ga", 0.3333, 0.6667, 0.2196], ["Ga", 0.3333, 0.1667, 0.2196], ["Ga", 0.5, 0.5, 0.2196], ["Ga", 0.6667, 0.8333, 0.2196], ["Ga", 0.5, 0.0, 0.2196], ["Ga", 0.6667, 0.3333, 0.2196], ["Ga", 0.8333, 0.6667, 0.2196], ["Ga", 0.8333, 0.1667, 0.2196], ["N", 0.1667, 0.6667, 0.2331], ["N", 0.3333, 1.0, 0.2331], ["N", 0.1667, 0.1667, 0.2331], ["N", 0.3333, 0.5, 0.2331], ["N", 0.5, 0.8333, 0.2331], ["N", 0.5, 0.3333, 0.2331], ["N", 0.6667, 0.6667, 0.2331], ["N", 0.8333, 1.0, 0.2331], ["N", 0.6667, 0.1667, 0.2331], ["N", 0.8333, 0.5, 0.2331], ["N", 0.0, 0.8333, 0.2331], ["N", 1.0, 0.3333, 0.2331], ["H", 0.3333, 1.0, 0.2547], ["H", 0.1667, 0.1667, 0.2547], ["H", 0.3333, 0.5, 0.2547], ["H", 0.5, 0.8333, 0.2547], ["H", 0.6667, 0.6667, 0.2547], ["H", 0.6667, 0.1667, 0.2547], ["H", 0.8333, 0.5, 0.2547], ["H", 0.0, 0.8333, 0.2547], ["H", 1.0, 0.3333, 0.2547], ["O", 0.9576, 0.329, 0.7969], ["O", 0.1597, 0.848, 0.63], ["O", 0.0061, 0.4856, 0.9615], ["O", 0.6207, 0.85, 0.9628], ["Ge", 0.3912, 0.2131, 0.6932], ["Ge", 0.8727, 0.5106, 0.9446], ["Ge", 0.2863, 0.9386, 0.8409], ["Ge", 0.7149, 0.745, 0.6516], ["O", 0.1556, 0.5577, 0.8392], ["N", 0.6466, 0.5856, 0.7801], ["O", 0.6501, 0.6169, 0.6805], ["Ge", 0.7679, 0.5163, 0.7769], ["Mg", 0.651, 0.9809, 0.6566], ["N", 0.2964, 0.2959, 0.6805], ["O", 0.4929, 0.3193, 0.874], ["O", 0.011, 0.4762, 0.6349], ["Ge", 0.7374, 0.7725, 0.7707], ["Ge", 0.7926, 0.2477, 0.873], ["O", 0.6993, 0.331, 0.7853], ["O", 0.3885, 0.5912, 0.8634], ["O", 0.1926, 0.852, 0.961], ["O", 0.3751, 0.0689, 0.6727], ["O", 0.5931, 0.9851, 0.7283], ["O", 0.4008, 0.8052, 0.9153], ["O", 0.9172, 0.1986, 0.8685], ["Mg", 0.7005, 0.4326, 0.8767], ["O", 0.6363, 0.8133, 0.6299], ["O", 0.8211, 0.1402, 0.9611], ["O", 0.9084, 0.7922, 0.8407], ["O", 0.3846, 0.7866, 0.7543], ["Ge", 0.4757, 0.7518, 0.9402], ["O", 0.1615, 0.8711, 0.8133], ["O", 0.2692, 0.2546, 0.9062], ["O", 0.4517, 0.0244, 0.8246], ["N", 0.846, 0.2895, 0.7374], ["O", 0.76, 0.4899, 0.7393], ["Mg", 0.4208, 0.6368, 0.7658], ["N", 0.3647, 0.511, 0.8008], ["O", 0.5049, 0.4963, 0.6317], ["Mg", 0.2495, 0.6417, 0.88], ["O", 0.4998, 0.0205, 0.6314], ["O", 0.4495, 0.3171, 0.8069], ["Ge", 0.6537, 0.7389, 0.7063], ["O", 0.9813, 0.242, 0.6887], ["N", 0.6192, 0.5663, 0.8432], ["O", 0.5496, 0.3237, 0.6751], ["O", 0.8368, 0.8414, 0.9344], ["Mg", 0.161, 0.473, 0.941], ["O", 0.3314, 0.6348, 0.962], ["N", 0.9241, 0.6016, 0.7973], ["O", 0.1066, 0.921, 0.7351], ["O", 0.0033, 0.0376, 0.9639], ["Mg", 0.6168, 0.9954, 0.8273], ["O", 0.6956, 0.0795, 0.7873], ["O", 0.2023, 0.3431, 0.6311], ["O", 0.1839, 0.3178, 0.959], ["Ge", 0.4294, 0.8288, 0.715], ["O", 0.161, 0.7167, 0.675], ["O", 0.485, 0.042, 0.96], ["O", 0.0229, 0.8453, 0.6838], ["O", 0.7459, 0.2992, 0.9043], ["O", 0.6833, 0.3272, 0.6322], ["Ge", 0.8113, 0.2598, 0.7775], ["O", 0.041, 0.6318, 0.7272], ["Mg", 0.3036, 0.0281, 0.7486], ["O", 0.9479, 0.6182, 0.9159], ["Mg", 0.9703, 0.4737, 0.8232], ["Ge", 0.1144, 0.7898, 0.7071], ["Ge", 0.522, 0.5002, 0.8106], ["O", 0.72, 0.356, 0.9588], ["Ge", 0.3506, 0.173, 0.8872], ["O", 0.6447, 0.0741, 0.8655], ["O", 0.3042, 0.6931, 0.6315], ["O", 0.203, 0.3189, 0.8429], ["Ge", 0.3521, 0.3431, 0.6431], ["Mg", 0.6146, 0.1683, 0.7163], ["O", 0.007, 0.1353, 0.9171], ["Mg", 0.249, 0.2601, 0.806], ["Mg", 0.5105, 0.1864, 0.7999], ["O", 0.1539, 0.3433, 0.7287], ["O", 0.2948, 0.883, 0.7169], ["O", 0.376, 0.2064, 0.6292], ["Mg", 0.7804, 0.9991, 0.8753], ["O", 0.4648, 0.0518, 0.7689], ["O", 0.4884, 0.6907, 0.7204], ["O", 0.7505, 0.8094, 0.882], ["Ge", 0.318, 0.0141, 0.9437], ["Ge", 0.5463, 0.9497, 0.7651], ["O", 0.312, 0.1599, 0.9614], ["N", 0.8357, 0.6888, 0.6367], ["Mg", 0.11, 0.2923, 0.8831], ["Ge", 0.276, 0.5006, 0.8347], ["Ge", 0.0149, 0.8441, 0.6466], ["O", 0.7371, 0.8717, 0.6797], ["O", 0.3058, 0.8377, 0.8665], ["Ge", 0.8872, 0.4729, 0.7209], ["O", 0.8097, 0.1373, 0.6332], ["Ge", 0.9691, 0.2273, 0.7273], ["Ge", 0.7326, 0.7519, 0.8458], ["O", 0.9994, 0.9828, 0.6332], ["O", 0.1598, 0.9978, 0.9244], ["Mg", 0.6825, 0.1691, 0.9374], ["O", 0.5301, 0.6462, 0.9226], ["O", 0.6041, 0.8168, 0.7764], ["N", 0.9163, 0.871, 0.7836], ["O", 0.9349, 0.0725, 0.7438], ["Ge", 0.9779, 0.7774, 0.8083], ["O", 0.4649, 0.8512, 0.679], ["O", 0.8707, 0.6512, 0.9644], ["O", 0.6713, 0.5467, 0.9033], ["Ge", 0.1724, 0.3462, 0.6911], ["Ge", 0.7074, 0.7094, 0.9132], ["Mg", 0.4816, 0.4951, 0.8804], ["O", 0.1579, 0.4684, 0.9017], ["Ge", 0.5432, 0.1795, 0.6522], ["Ge", 0.1562, 0.1579, 0.9381], ["O", 0.1937, 0.1204, 0.774], ["Ge", 0.0364, 0.999, 0.7582], ["O", 0.4418, 0.1917, 0.7261], ["O", 0.852, 0.4453, 0.6852], ["Mg", 0.3307, 0.8788, 0.6549], ["Mg", 0.0085, 0.8041, 0.9364], ["Mg", 0.7229, 0.4893, 0.6621], ["O", 0.7697, 0.7759, 0.7337], ["Mg", 0.476, 0.9589, 0.8894], ["Ge", 0.1646, 0.5876, 0.654], ["O", 0.8078, 0.3797, 0.8501], ["O", 0.6594, 0.1553, 0.6764], ["O", 0.7107, 0.8923, 0.8357], ["O", 0.4162, 0.0828, 0.9101], ["O", 0.2227, 0.5116, 0.679], ["O", 0.7195, 0.011, 0.915], ["Ge", 0.8538, 0.0247, 0.9382], ["O", 0.2544, 0.0629, 0.8588], ["Mg", 0.8551, 0.293, 0.6588]]}, "structure_after_r2scan": {"lattice_angstrom": [[9.567, 5.524, 0.0], [-9.567, 5.524, 0.0], [0.0, 0.0, 47.304]], "sites_fractional": [["Ga", 0.0018, 0.4995, 0.5948], ["Ga", 0.1657, 0.8365, 0.5913], ["Ga", 0.0007, 0.0027, 0.5942], ["Ga", 0.1674, 0.3362, 0.5925], ["Ga", 0.3316, 0.6712, 0.5936], ["Ga", 0.3356, 0.1714, 0.5912], ["Ga", 0.5018, 0.5038, 0.592], ["Ga", 0.665, 0.8355, 0.5913], ["Ga", 0.5028, 0.0078, 0.5926], ["Ga", 0.6687, 0.335, 0.5933], ["Ga", 0.8337, 0.6719, 0.5948], ["Ga", 0.8311, 0.1642, 0.5963], ["N", 0.1632, 0.6669, 0.5795], ["N", 0.3341, 0.0031, 0.5792], ["N", 0.166, 0.1681, 0.5794], ["N", 0.3351, 0.5066, 0.5794], ["N", 0.4979, 0.8376, 0.5798], ["N", 0.5052, 0.3386, 0.5785], ["N", 0.6686, 0.6692, 0.5795], ["N", 0.8343, 0.0014, 0.58], ["N", 0.6696, 0.1704, 0.5793], ["N", 0.8367, 0.5051, 0.5816], ["N", 0.9979, 0.8349, 0.5793], ["N", 0.9981, 0.3326, 0.5807], ["Ga", 0.1657, 0.6659, 0.5384], ["Ga", 0.3339, 0.0005, 0.538], ["Ga", 0.1659, 0.1664, 0.5383], ["Ga", 0.3336, 0.5011, 0.5383], ["Ga", 0.4992, 0.8338, 0.5383], ["Ga", 0.5014, 0.3342, 0.5379], ["Ga", 0.6674, 0.6667, 0.5382], ["Ga", 0.8343, 0.0013, 0.5388], ["Ga", 0.6677, 0.1673, 0.5385], ["Ga", 0.8342, 0.5011, 0.5392], ["Ga", 0.999, 0.8335, 0.5383], ["Ga", 0.999, 0.3327, 0.5391], ["N", 0.0, 0.5, 0.5247], ["N", 0.1667, 0.8333, 0.5247], ["N", 0.0, 0.0, 0.5247], ["N", 0.1667, 0.3333, 0.5247], ["N", 0.3333, 0.6667, 0.5247], ["N", 0.3333, 0.1667, 0.5247], ["N", 0.5, 0.5, 0.5247], ["N", 0.6667, 0.8333, 0.5247], ["N", 0.5, 0.0, 0.5247], ["N", 0.6667, 0.3333, 0.5247], ["N", 0.8333, 0.6667, 0.5247], ["N", 0.8333, 0.1667, 0.5247], ["Ga", 0.0, 0.5, 0.4833], ["Ga", 0.1667, 0.8333, 0.4833], ["Ga", 0.0, 0.0, 0.4833], ["Ga", 0.1667, 0.3333, 0.4833], ["Ga", 0.3333, 0.6667, 0.4833], ["Ga", 0.3333, 0.1667, 0.4833], ["Ga", 0.5, 0.5, 0.4833], ["Ga", 0.6667, 0.8333, 0.4833], ["Ga", 0.5, 0.0, 0.4833], ["Ga", 0.6667, 0.3333, 0.4833], ["Ga", 0.8333, 0.6667, 0.4833], ["Ga", 0.8333, 0.1667, 0.4833], ["N", 0.1667, 0.6667, 0.4698], ["N", 0.3333, 1.0, 0.4698], ["N", 0.1667, 0.1667, 0.4698], ["N", 0.3333, 0.5, 0.4698], ["N", 0.5, 0.8333, 0.4698], ["N", 0.5, 0.3333, 0.4698], ["N", 0.6667, 0.6667, 0.4698], ["N", 0.8333, 1.0, 0.4698], ["N", 0.6667, 0.1667, 0.4698], ["N", 0.8333, 0.5, 0.4698], ["N", 0.0, 0.8333, 0.4698], ["N", 1.0, 0.3333, 0.4698], ["Ga", 0.1667, 0.6667, 0.4284], ["Ga", 0.3333, 1.0, 0.4284], ["Ga", 0.1667, 0.1667, 0.4284], ["Ga", 0.3333, 0.5, 0.4284], ["Ga", 0.5, 0.8333, 0.4284], ["Ga", 0.5, 0.3333, 0.4284], ["Ga", 0.6667, 0.6667, 0.4284], ["Ga", 0.8333, 1.0, 0.4284], ["Ga", 0.6667, 0.1667, 0.4284], ["Ga", 0.8333, 0.5, 0.4284], ["Ga", 0.0, 0.8333, 0.4284], ["Ga", 1.0, 0.3333, 0.4284], ["N", 0.0, 0.5, 0.4149], ["N", 0.1667, 0.8333, 0.4149], ["N", 0.0, 0.0, 0.4149], ["N", 0.1667, 0.3333, 0.4149], ["N", 0.3333, 0.6667, 0.4149], ["N", 0.3333, 0.1667, 0.4149], ["N", 0.5, 0.5, 0.4149], ["N", 0.6667, 0.8333, 0.4149], ["N", 0.5, 0.0, 0.4149], ["N", 0.6667, 0.3333, 0.4149], ["N", 0.8333, 0.6667, 0.4149], ["N", 0.8333, 0.1667, 0.4149], ["Ga", 0.0, 0.5, 0.3735], ["Ga", 0.1667, 0.8333, 0.3735], ["Ga", 0.0, 0.0, 0.3735], ["Ga", 0.1667, 0.3333, 0.3735], ["Ga", 0.3333, 0.6667, 0.3735], ["Ga", 0.3333, 0.1667, 0.3735], ["Ga", 0.5, 0.5, 0.3735], ["Ga", 0.6667, 0.8333, 0.3735], ["Ga", 0.5, 0.0, 0.3735], ["Ga", 0.6667, 0.3333, 0.3735], ["Ga", 0.8333, 0.6667, 0.3735], ["Ga", 0.8333, 0.1667, 0.3735], ["N", 0.1667, 0.6667, 0.36], ["N", 0.3333, 1.0, 0.36], ["N", 0.1667, 0.1667, 0.36], ["N", 0.3333, 0.5, 0.36], ["N", 0.5, 0.8333, 0.36], ["N", 0.5, 0.3333, 0.36], ["N", 0.6667, 0.6667, 0.36], ["N", 0.8333, 1.0, 0.36], ["N", 0.6667, 0.1667, 0.36], ["N", 0.8333, 0.5, 0.36], ["N", 0.0, 0.8333, 0.36], ["N", 1.0, 0.3333, 0.36], ["H", 0.3333, 1.0, 0.3384], ["H", 0.1667, 0.1667, 0.3384], ["H", 0.3333, 0.5, 0.3384], ["H", 0.5, 0.8333, 0.3384], ["H", 0.6667, 0.6667, 0.3384], ["H", 0.6667, 0.1667, 0.3384], ["H", 0.8333, 0.5, 0.3384], ["H", 0.0, 0.8333, 0.3384], ["H", 1.0, 0.3333, 0.3384], ["Ga", 0.9975, 0.4925, 0.9996], ["Ga", 0.1706, 0.833, 0.9996], ["Ga", 0.9986, 0.9985, 0.0014], ["Ga", 0.1651, 0.3224, 0.9981], ["Ga", 0.3304, 0.6623, 0.0002], ["Ga", 0.331, 0.1648, 0.0013], ["Ga", 0.4997, 0.4977, 0.006], ["Ga", 0.6575, 0.8317, 0.9995], ["Ga", 0.498, 0.0027, 0.9987], ["Ga", 0.6762, 0.3365, 0.9977], ["Ga", 0.8401, 0.6613, 0.9977], ["Ga", 0.8348, 0.161, 0.0004], ["N", 0.1642, 0.6624, 0.0129], ["N", 0.3335, 0.0005, 0.0143], ["N", 0.1668, 0.1639, 0.0149], ["N", 0.3308, 0.4943, 0.0136], ["N", 0.4924, 0.8325, 0.0138], ["N", 0.5043, 0.3319, 0.0124], ["N", 0.6695, 0.6665, 0.0114], ["N", 0.8275, 0.991, 0.0142], ["N", 0.6677, 0.1662, 0.0127], ["N", 0.8354, 0.4978, 0.0144], ["N", 0.0013, 0.8315, 0.0126], ["N", 0.0028, 0.3278, 0.0134], ["Ga", 0.1658, 0.6661, 0.0544], ["Ga", 0.3335, 0.9995, 0.055], ["Ga", 0.1665, 0.1669, 0.0553], ["Ga", 0.3308, 0.4989, 0.0553], ["Ga", 0.4987, 0.834, 0.0547], ["Ga", 0.5013, 0.3314, 0.055], ["Ga", 0.6696, 0.6689, 0.0546], ["Ga", 0.8326, 0.9992, 0.055], ["Ga", 0.6667, 0.1666, 0.054], ["Ga", 0.8337, 0.4995, 0.0547], ["Ga", 0.0004, 0.833, 0.0542], ["Ga", 0.0005, 0.3328, 0.0544], ["N", 0.0, 0.5, 0.0684], ["N", 0.1667, 0.8333, 0.0684], ["N", 0.0, 0.0, 0.0684], ["N", 0.1667, 0.3333, 0.0684], ["N", 0.3333, 0.6667, 0.0684], ["N", 0.3333, 0.1667, 0.0684], ["N", 0.5, 0.5, 0.0684], ["N", 0.6667, 0.8333, 0.0684], ["N", 0.5, 0.0, 0.0684], ["N", 0.6667, 0.3333, 0.0684], ["N", 0.8333, 0.6667, 0.0684], ["N", 0.8333, 0.1667, 0.0684], ["Ga", 0.0, 0.5, 0.1098], ["Ga", 0.1667, 0.8333, 0.1098], ["Ga", 0.0, 0.0, 0.1098], ["Ga", 0.1667, 0.3333, 0.1098], ["Ga", 0.3333, 0.6667, 0.1098], ["Ga", 0.3333, 0.1667, 0.1098], ["Ga", 0.5, 0.5, 0.1098], ["Ga", 0.6667, 0.8333, 0.1098], ["Ga", 0.5, 0.0, 0.1098], ["Ga", 0.6667, 0.3333, 0.1098], ["Ga", 0.8333, 0.6667, 0.1098], ["Ga", 0.8333, 0.1667, 0.1098], ["N", 0.1667, 0.6667, 0.1233], ["N", 0.3333, 1.0, 0.1233], ["N", 0.1667, 0.1667, 0.1233], ["N", 0.3333, 0.5, 0.1233], ["N", 0.5, 0.8333, 0.1233], ["N", 0.5, 0.3333, 0.1233], ["N", 0.6667, 0.6667, 0.1233], ["N", 0.8333, 1.0, 0.1233], ["N", 0.6667, 0.1667, 0.1233], ["N", 0.8333, 0.5, 0.1233], ["N", 0.0, 0.8333, 0.1233], ["N", 1.0, 0.3333, 0.1233], ["Ga", 0.1667, 0.6667, 0.1647], ["Ga", 0.3333, 1.0, 0.1647], ["Ga", 0.1667, 0.1667, 0.1647], ["Ga", 0.3333, 0.5, 0.1647], ["Ga", 0.5, 0.8333, 0.1647], ["Ga", 0.5, 0.3333, 0.1647], ["Ga", 0.6667, 0.6667, 0.1647], ["Ga", 0.8333, 1.0, 0.1647], ["Ga", 0.6667, 0.1667, 0.1647], ["Ga", 0.8333, 0.5, 0.1647], ["Ga", 0.0, 0.8333, 0.1647], ["Ga", 1.0, 0.3333, 0.1647], ["N", 0.0, 0.5, 0.1782], ["N", 0.1667, 0.8333, 0.1782], ["N", 0.0, 0.0, 0.1782], ["N", 0.1667, 0.3333, 0.1782], ["N", 0.3333, 0.6667, 0.1782], ["N", 0.3333, 0.1667, 0.1782], ["N", 0.5, 0.5, 0.1782], ["N", 0.6667, 0.8333, 0.1782], ["N", 0.5, 0.0, 0.1782], ["N", 0.6667, 0.3333, 0.1782], ["N", 0.8333, 0.6667, 0.1782], ["N", 0.8333, 0.1667, 0.1782], ["Ga", 0.0, 0.5, 0.2196], ["Ga", 0.1667, 0.8333, 0.2196], ["Ga", 0.0, 0.0, 0.2196], ["Ga", 0.1667, 0.3333, 0.2196], ["Ga", 0.3333, 0.6667, 0.2196], ["Ga", 0.3333, 0.1667, 0.2196], ["Ga", 0.5, 0.5, 0.2196], ["Ga", 0.6667, 0.8333, 0.2196], ["Ga", 0.5, 0.0, 0.2196], ["Ga", 0.6667, 0.3333, 0.2196], ["Ga", 0.8333, 0.6667, 0.2196], ["Ga", 0.8333, 0.1667, 0.2196], ["N", 0.1667, 0.6667, 0.2331], ["N", 0.3333, 1.0, 0.2331], ["N", 0.1667, 0.1667, 0.2331], ["N", 0.3333, 0.5, 0.2331], ["N", 0.5, 0.8333, 0.2331], ["N", 0.5, 0.3333, 0.2331], ["N", 0.6667, 0.6667, 0.2331], ["N", 0.8333, 1.0, 0.2331], ["N", 0.6667, 0.1667, 0.2331], ["N", 0.8333, 0.5, 0.2331], ["N", 0.0, 0.8333, 0.2331], ["N", 1.0, 0.3333, 0.2331], ["H", 0.3333, 1.0, 0.2547], ["H", 0.1667, 0.1667, 0.2547], ["H", 0.3333, 0.5, 0.2547], ["H", 0.5, 0.8333, 0.2547], ["H", 0.6667, 0.6667, 0.2547], ["H", 0.6667, 0.1667, 0.2547], ["H", 0.8333, 0.5, 0.2547], ["H", 0.0, 0.8333, 0.2547], ["H", 1.0, 0.3333, 0.2547], ["O", 0.9665, 0.3525, 0.7998], ["O", 0.1599, 0.8503, 0.6303], ["O", 0.9917, 0.4575, 0.9616], ["O", 0.6119, 0.8407, 0.9624], ["Ge", 0.3895, 0.2201, 0.6926], ["Ge", 0.8733, 0.4913, 0.9393], ["Ge", 0.3024, 0.9594, 0.8412], ["Ge", 0.7141, 0.7483, 0.6521], ["O", 0.1589, 0.566, 0.8433], ["N", 0.6476, 0.5952, 0.7783], ["O", 0.6474, 0.6211, 0.6812], ["Ge", 0.7767, 0.5341, 0.7787], ["Mg", 0.6549, 0.9871, 0.6578], ["N", 0.2942, 0.3019, 0.68], ["O", 0.4947, 0.3622, 0.8805], ["O", 0.012, 0.4837, 0.6354], ["Ge", 0.7463, 0.7831, 0.7703], ["Ge", 0.7981, 0.2807, 0.8773], ["O", 0.7109, 0.3496, 0.7876], ["O", 0.402, 0.6073, 0.864], ["O", 0.2018, 0.8538, 0.961], ["O", 0.377, 0.0756, 0.6727], ["O", 0.6105, 0.9928, 0.7281], ["O", 0.4041, 0.798, 0.9143], ["O", 0.9165, 0.2248, 0.8699], ["Mg", 0.6882, 0.4855, 0.8682], ["O", 0.6381, 0.8181, 0.6302], ["O", 0.8161, 0.1316, 0.9625], ["O", 0.9239, 0.8384, 0.8425], ["O", 0.3998, 0.8109, 0.7566], ["Ge", 0.4715, 0.7389, 0.9399], ["O", 0.1682, 0.8861, 0.8157], ["O", 0.2664, 0.2555, 0.9077], ["O", 0.4586, 0.0414, 0.8213], ["N", 0.8564, 0.3038, 0.7394], ["O", 0.7715, 0.5043, 0.7411], ["Mg", 0.4277, 0.6547, 0.7676], ["N", 0.3694, 0.5267, 0.8024], ["O", 0.5021, 0.5013, 0.6316], ["Mg", 0.2583, 0.6564, 0.8818], ["O", 0.5038, 0.0272, 0.6321], ["O", 0.4615, 0.337, 0.809], ["Ge", 0.6559, 0.7463, 0.7069], ["O", 0.9837, 0.2504, 0.6902], ["N", 0.6519, 0.6023, 0.839], ["O", 0.5497, 0.3298, 0.675], ["O", 0.8289, 0.8447, 0.9356], ["Mg", 0.1526, 0.4698, 0.9409], ["O", 0.3265, 0.6276, 0.9616], ["N", 0.927, 0.6207, 0.801], ["O", 0.1162, 0.9323, 0.7355], ["O", 0.0031, 0.0402, 0.9639], ["Mg", 0.6293, 0.0325, 0.8295], ["O", 0.7115, 0.0976, 0.7887], ["O", 0.1991, 0.3513, 0.6307], ["O", 0.1801, 0.3152, 0.9591], ["Ge", 0.4404, 0.8407, 0.716], ["O", 0.1662, 0.725, 0.6756], ["O", 0.4857, 0.0419, 0.9604], ["O", 0.0295, 0.854, 0.6844], ["O", 0.793, 0.3264, 0.9129], ["O", 0.6838, 0.331, 0.6327], ["Ge", 0.8234, 0.2795, 0.7793], ["O", 0.0495, 0.642, 0.7278], ["Mg", 0.3137, 0.0337, 0.7486], ["O", 0.0091, 0.6138, 0.9175], ["Mg", 0.9747, 0.4938, 0.8267], ["Ge", 0.1217, 0.7993, 0.7078], ["Ge", 0.5307, 0.5213, 0.8105], ["O", 0.7116, 0.3533, 0.9594], ["Ge", 0.3668, 0.194, 0.8889], ["O", 0.646, 0.1117, 0.8688], ["O", 0.3063, 0.6988, 0.6316], ["O", 0.2097, 0.3301, 0.8447], ["Ge", 0.3474, 0.3488, 0.6428], ["Mg", 0.6094, 0.1725, 0.7198], ["O", 0.0012, 0.1319, 0.9166], ["Mg", 0.2591, 0.2738, 0.8078], ["Mg", 0.5153, 0.2055, 0.797], ["O", 0.1605, 0.356, 0.7296], ["O", 0.303, 0.8908, 0.7176], ["O", 0.3663, 0.21, 0.6292], ["Mg", 0.7824, 0.0221, 0.8773], ["O", 0.5003, 0.0872, 0.7638], ["O", 0.4909, 0.6992, 0.7216], ["O", 0.739, 0.8212, 0.8832], ["Ge", 0.3215, 0.0203, 0.9444], ["Ge", 0.5683, 0.9682, 0.7654], ["O", 0.3112, 0.1611, 0.9622], ["N", 0.8362, 0.6938, 0.6373], ["Mg", 0.1049, 0.2894, 0.8828], ["Ge", 0.2833, 0.5135, 0.8368], ["Ge", 0.0164, 0.8485, 0.6472], ["O", 0.7393, 0.8768, 0.6798], ["O", 0.3273, 0.8598, 0.8662], ["Ge", 0.8943, 0.4827, 0.7222], ["O", 0.8109, 0.1445, 0.6339], ["Ge", 0.9752, 0.2386, 0.7289], ["Ge", 0.742, 0.7837, 0.8462], ["O", 0.0018, 0.9868, 0.6331], ["O", 0.162, 0.9972, 0.9248], ["Mg", 0.6828, 0.1701, 0.9407], ["O", 0.5301, 0.6289, 0.923], ["O", 0.6182, 0.8325, 0.7769], ["N", 0.9242, 0.8811, 0.7836], ["O", 0.9477, 0.0852, 0.7449], ["Ge", 0.9837, 0.7984, 0.8112], ["O", 0.4703, 0.8596, 0.6798], ["O", 0.8792, 0.6422, 0.961], ["O", 0.7496, 0.5852, 0.9043], ["Ge", 0.1751, 0.355, 0.692], ["Ge", 0.7129, 0.7128, 0.9126], ["Mg", 0.3916, 0.4766, 0.8946], ["O", 0.2056, 0.471, 0.9028], ["Ge", 0.5495, 0.1849, 0.6539], ["Ge", 0.15, 0.1538, 0.9387], ["O", 0.2059, 0.1296, 0.7757], ["Ge", 0.0487, 0.0109, 0.7593], ["O", 0.4361, 0.2017, 0.7259], ["O", 0.8554, 0.4529, 0.6865], ["Mg", 0.335, 0.8855, 0.6556], ["Mg", 0.0267, 0.787, 0.9345], ["Mg", 0.7247, 0.4947, 0.6634], ["O", 0.7777, 0.7899, 0.7333], ["Mg", 0.4869, 0.9691, 0.8924], ["Ge", 0.1664, 0.5951, 0.6543], ["O", 0.8082, 0.4091, 0.8545], ["O", 0.6625, 0.1624, 0.6785], ["O", 0.7158, 0.9248, 0.8386], ["O", 0.427, 0.0988, 0.9114], ["O", 0.2243, 0.5187, 0.6792], ["O", 0.7132, 0.0201, 0.916], ["Ge", 0.8484, 0.0223, 0.9384], ["O", 0.2831, 0.0919, 0.859], ["Mg", 0.8588, 0.2987, 0.6605]]}, "definitions": "The barrier for holes is the channel's valence edge less the insulator's, and that for electrons is the insulator's conduction edge less the channel's. By our own rule, the glass's valence edge passes over one filled level for every 20 anions, which in oxides usually puts it 0.2 to 0.7 eV under the highest, and with nitrogen can put it further. Its conduction edge passes over up to as many empty levels that are spread over fewer than ten atoms.", "run_times": ["r²SCAN and HSE06 on the channel's crystal (4 atoms): 11 s on 16 vCPUs (Intel Xeon).", "melt, quench and vibrations of the glass with PET-MAD, 6 runs (121 atoms): 3,193 to 3,471 s each on 4 vCPUs (AMD EPYC).", "r²SCAN relaxation of the glass in the DFT code, 6 runs (121 atoms): 292 to 993 s each on 16 vCPUs (AMD EPYC, Intel Xeon).", "levels of the glass in the DFT code, once with HSE06 and twice with dielectric-dependent PBE0, 6 runs (121 atoms): 410 to 2,894 s each on 16 vCPUs (AMD EPYC, Intel Xeon).", "melt and quench of the insulator on the channel with PET-MAD, 10 runs (303 atoms): 1,592 to 7,774 s each on 16 vCPUs (AMD EPYC).", "r²SCAN relaxation of the stack in the DFT code, 10 runs (393 atoms): 361 to 806 s each on 16 vCPUs (AMD EPYC, Intel Xeon)."]}